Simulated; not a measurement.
{"formula": "CaAg2Au10", "space_group": "Fmmm", "property": "orbital make-up of the electronic states", "method": {"name": "r²SCAN, with Löwdin's projections of the states", "program": "our DFT code", "known_error": "In our tests on 61 crystals, our DFT code and VASP agreed within 0.05 eV on a centre and 1 point on a share nine times in ten, but another choice of orbitals often changes a share by 10 to 60% of itself, and typically moves a centre by 0.1 eV, or by 0.3 for an early metal's d and 0.7 for a metal's p."}, "notes": ["Our DFT code projects the states on free atoms' orbitals, made orthogonal by Löwdin's method, and our own script averages over energy, so counts and shares are approximate.", "A shell's centre is the mean energy of the middle 80% of its filled states, over all its element's atoms, and its marks are the means around their 10% and 90% points. Its count includes its share of the bonds, so a formally empty shell has one too.", "Energies are from the Fermi level, and states are counted down to −12 eV. A shell may have gaps between its marks, so its centre is a mean and needn't be a level. Weight in a distant band can pull a mark far out, and the centre too.", "Densities of states are of both spins, and are converged to about 5%, except beside narrow peaks and in dips. Those at the Fermi level are averaged over about 0.1 eV, so beside a steep edge they take in its tail.", "The empty d shell of Ca is projected on for the shares, and not for the counts.", "The d shell of Ca is wide enough to take in part of the neighbours' states, so its weight at the Fermi level can be too high.", "These states are calculated without spin–orbit coupling, which would split Au 5d."], "caution": "Some of these results are doubtful; see the notes after them.", "values": {"filled_shells": {"Ag 4d": {"electrons_per_atom": 9.8, "centre_eV": -4.81, "lower_mark_eV": -6.4, "upper_mark_eV": -2.8}, "Au 5d": {"electrons_per_atom": 9.8, "centre_eV": -4.18, "lower_mark_eV": -6.1, "upper_mark_eV": -2.4}}, "states_at_the_fermi_level_per_eV_per_atom": 0.24, "mean_states_per_eV_per_atom_in_ranges_from_the_fermi_level": {"−1.5 to 0 eV": 0.27, "−0.3 to 0 eV": 0.24, "0 to 0.3 eV": 0.26, "0 to 1.5 eV": 0.3}, "shares_at_the_fermi_level_percent": {"Au 5d": 21, "Ca 3d": 6, "Ag 4d": 3, "the rest": 69}, "states_at_the_fermi_level_per_eV_per_atom_of_its_element": {"Ca 3d": 0.2, "Ag 4d": 0.049, "Au 5d": 0.066}}, "structure": {"cell": {"a": 5.633, "b": 13.196, "c": 13.354}, "sites": [["Ca", "4a", 0, 0, 0], ["Ag", "8e", 0.25, 0.25, 0], ["Au", "8d", 0.25, 0, 0.25], ["Au", "16m", 0, 0.1082, 0.393], ["Au", "16m", 0, 0.1743, 0.1714]], "relaxed_in": "r²SCAN", "starting_structure": "a calculated one from the Alexandria database"}, "ground_state": {"method": "r²SCAN", "program": "our DFT code", "energy_above_hull_meV_per_atom": 62, "magnetic_order": "none"}, "notes_on_the_results": {"notes": ["Within 1.5 eV of the Fermi level the density of states, per eV and atom and averaged over about 0.1 eV, is highest (0.42) at the upper end of that range. Within 1.5 eV of the Fermi level it is lowest (0.23) at −0.05 eV.", "The rest of the states lies in shells that aren't named, such as most elements' outer s, or in no orbital, as between the atoms. At the Fermi level it is so large that the named shells are a poor description. Most metals' empty p shells aren't projected on, so their neighbours' counts and shares take in part of that weight."]}, "run_times": {"this_property": ["Our DFT code, r²SCAN single point with density of states, 2 runs (13 atoms, 8×8×8 k-mesh, 14×14×14 k-mesh for the density of states): 1.9 to 2.3 min each on 16 vCPUs (Intel Xeon).", "Of these, the runs added for the analysis of the shells (methods run: r²SCAN) used 37 vCPU-minutes.", "Of these, the runs added for the analysis of the Fermi level (methods run: r²SCAN) used 30 vCPU-minutes.", "A calculation may also rest on runs that weren't added for it."]}}